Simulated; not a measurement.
{"formula": "K2MoF6", "space_group": "P-3m1", "property": "refractive index and optical absorption", "method": {"name": "r²SCAN+U by independent particles, moved to HSE06's gap, without excitons, local fields, phonons or spin–orbit coupling", "program": "dft", "known_error": "We have no test on magnets, and in our tests on 54 other crystals with direct gaps over 1.2 eV, it missed the refractive index measured below the gap by 3% on average."}, "notes": ["In a magnet one shift for all transitions is crude, and those within an ion's own shell, which colour many such crystals, are missing.", "The onsets share the error of HSE06's gap. In our one test on a magnet of a 4d or 5d metal HSE06's gap was about 2 eV wider than the measured one, and in 44 magnetic insulators of 3d metals it missed by 0.7 eV on average.", "The remaining notes are on the crystal's structure and ground state.", "The gap in r²SCAN+U may be too narrow, but a U on Mo or W can also open a gap in a crystal that is really a metal.", "r²SCAN+U can choose the wrong magnetic order, or give one to a crystal that really has none."], "caution": "The crystal's structure or ground state is in some doubt; see the notes after the results.", "values": {"refractive_index_at_long_wavelengths": 1.55, "electronic_permittivity": 2.41, "refractive_index_at_589_nm": 1.57, "refractive_index_at_589_nm_by_polarisation": {"across c": 1.58, "along c": 1.55}, "birefringence_at_long_wavelengths": 0.025, "birefringence_at_589_nm": 0.033, "abbe_number": null, "onset_of_direct_absorption_at_1_per_μm_eV": 5.37, "onset_above_band_gap_eV": 3.25, "onset_of_direct_absorption_at_10_per_μm_eV": 5.48, "direct_absorption_at_589_nm_per_μm": 0, "efficiency_of_an_ideal_solar_cell_0.5_μm_thick_by_direct_absorption_percent": 2.0}, "structure": {"cell": {"a": 5.803, "c": 4.653}, "sites": [["K", "2d", "1/3", "2/3", 0.3002], ["Mo", "1a", 0, 0, 0], ["F", "6i", 0.1621, 0.8379, 0.7641]], "relaxed_in": "r²SCAN+U (U = 2.7 eV on Mo)", "starting_structure": "a calculated one, made by putting other elements into a structure from the Materials Project or the Crystallography Open Database and relaxing it with the learned potential PET-OMat"}, "ground_state": {"method": "r²SCAN+U", "program": "dft", "energy_above_hull_meV_per_atom": 0, "magnetic_order": "ferromagnetic", "kind_of_order_is_decided_in_this_method": false}, "notes_on_the_results": {"notes": ["Every transition is moved up by 0.32 eV, which makes the least direct gap 2.20 eV, as in HSE06. The band gap in HSE06 is 2.11 eV, and without phonons nothing is absorbed between the two.", "The transition across r²SCAN+U's least direct gap, at M, is forbidden or nearly so: its Kane energy 2|p|²/m is under 0.01 eV. No transition at that point up to 3.0 eV higher has a mean Kane energy of 1 eV.", "Direct absorption that is under 1 per μm, but can still matter in a thick piece, begins at the least direct gap of 2.20 eV.", "The polarisations' onsets lie close together: their spread, from where one reaches 1 per μm to where all do, is 0.04 eV.", "Up to 9 eV, the mean ε₂, smoothed by 0.1 eV, has peaks of 0.96 at 5.8 eV, 1.0 at 6.8 eV and 1.4 at 7.9 eV.", "The mean index doesn't rise from 656 nm to 486, where it is 1.57 and 1.56, so it has no Abbe number.", "Sunlight (AM1.5G) offers 12.3 mA/cm² above the band gap of 2.11 eV, of which a film 500 nm thick on a mirror, with no reflection at its front, absorbs 1.2 by direct transitions. With only the radiative loss of a perfect absorber with that gap, a film's efficiency would be 2.0%.", "The remaining notes are on the crystal's structure and ground state.", "The magnetic order is undecided, since the lowest states are too close to rank with confidence.", "The gap depends on the order: in r²SCAN+U and on the same k-points, another state, with opposed spins and no net moment, has a gap that is 0.08 eV wider."]}, "run_times": {"this_property": ["HSE06 single point with band energies, 2 runs (9 atoms, 60 k-points, bands at 3 k-points, spin-polarised): 12 to 24 s each on 16 vCPUs.", "PBEsol+U single point, 2 runs (9 atoms, 36 k-points, spin-polarised): 4 s each on 4 vCPUs (Intel Xeon 6975P-C).", "PBEsol+U search for the lowest filling of the orbitals (9 atoms, 36 k-points, spin-polarised, light settings): 27 s on 4 vCPUs (Intel Xeon Platinum 8124M).", "r²SCAN+U single point with independent-particle optics (9 atoms, 384 k-points, 72 bands, k·p interpolation between the k-points, spin-polarised): 79 s on 4 vCPUs (Intel Xeon).", "r²SCAN+U single point with independent-particle optics (9 atoms, 384 k-points, 1 k-point for the optics, 19 empty bands, spin-polarised): 48 s on 4 vCPUs (Intel Xeon).", "Together these used 20 vCPU-minutes."]}}